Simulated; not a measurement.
{"series": "Ions by the loss of CF3 from SiMeₙ(CF3), in the gas", "what_changes": "the number of Me ligands, n", "about": "These values are gathered from the members' own records, and the series may have further members that aren't given here. A pair of members is compared in the methods that have both. The methods disagree on it if two put it in opposite orders, each by more than any stated margin, and it's otherwise too close to tell if one is within that margin. Signs are counted likewise. A percentage is null where the mean size is within the margin. Agreement between methods doesn't show that they're right.", "quantities": [{"quantity": "the threshold at 0 K of dissociative attachment, with the electron on what is lost, in eV", "methods_and_checks": ["A threshold is the least energy that an electron has to bring for the parts at rest, with no barrier or resonance calculated, and a negative one means that the step gives out energy. Single points in PySCF, in a triple-zeta basis with diffuse functions (quadruple zeta for CCSD(T)), on ωB97X-D3(BJ) structures, with a shared spin–orbit shift and, unless the value is vertical, zero-point energy. A member may never have been made. Each ion has the lowest form that any start reached. Other isomers weren't searched for, and may lie lower. Thresholds of attachment aren't checked against measurements."], "members": [{"member": "e⁻ + Si(CF3) → Si + CF3⁻", "ωB97M-V": 1.1, "PBE0-D3(BJ)": 1.22, "r²SCAN-D4": 1.15, "B2GP-PLYP-D3(BJ)": 1.1, "CCSD(T)": 1.06}, {"member": "e⁻ + SiMe(CF3) → SiMe + CF3⁻", "ωB97M-V": 1.43, "PBE0-D3(BJ)": 1.44, "r²SCAN-D4": 1.38, "B2GP-PLYP-D3(BJ)": 1.39, "CCSD(T)": 1.39}, {"member": "e⁻ + SiMe2(CF3) → SiMe2 + CF3⁻", "ωB97M-V": 0.8, "PBE0-D3(BJ)": 1.25, "r²SCAN-D4": 1.31, "B2GP-PLYP-D3(BJ)": 1.04, "CCSD(T)": 0.92}, {"member": "e⁻ + SiMe3(CF3) → SiMe3 + CF3⁻", "ωB97M-V": 2.32, "PBE0-D3(BJ)": 2.27, "r²SCAN-D4": 2.19, "B2GP-PLYP-D3(BJ)": 2.28, "CCSD(T)": 2.29}], "agreement": {"margin": 0.05, "all methods": {"on_each_member's_sign": {"agree": 4, "disagree": 0}, "on_each_pair's_order": {"agree": 5, "disagree": 1}}, "PBE0-D3(BJ) against ωB97M-V": {"on_each_member's_sign": {"agree": 4, "disagree": 0}, "on_each_pair's_order": {"agree": 5, "disagree": 0, "too_close_to_tell": 1}, "mean_difference": 0.133, "mean_absolute_difference_as_percent_of_the_mean_size": 11.2, "mean_absolute_difference_in_changes_between_members_as_percent_of_their_mean_size": 32.9}, "r²SCAN-D4 against ωB97M-V": {"on_each_member's_sign": {"agree": 4, "disagree": 0}, "on_each_pair's_order": {"agree": 5, "disagree": 1}, "mean_difference": 0.095, "mean_absolute_difference_as_percent_of_the_mean_size": 13.1, "mean_absolute_difference_in_changes_between_members_as_percent_of_their_mean_size": 41.3}, "B2GP-PLYP-D3(BJ) against ωB97M-V": {"on_each_member's_sign": {"agree": 4, "disagree": 0}, "on_each_pair's_order": {"agree": 6, "disagree": 0}, "mean_difference": 0.04, "mean_absolute_difference_as_percent_of_the_mean_size": 5.7, "mean_absolute_difference_in_changes_between_members_as_percent_of_their_mean_size": 18.0}, "CCSD(T) against ωB97M-V": {"on_each_member's_sign": {"agree": 4, "disagree": 0}, "on_each_pair's_order": {"agree": 6, "disagree": 0}, "mean_difference": 0.0025, "mean_absolute_difference_as_percent_of_the_mean_size": 4.1, "mean_absolute_difference_in_changes_between_members_as_percent_of_their_mean_size": 10.0}}}, {"quantity": "the threshold at 0 K of dissociative ionisation, in eV", "methods_and_checks": ["A threshold is the least energy that an electron has to bring for the parts at rest, with no barrier or resonance calculated, and a negative one means that the step gives out energy. Single points in PySCF, in a triple-zeta basis with diffuse functions (quadruple zeta for CCSD(T)), on ωB97X-D3(BJ) structures, with a shared spin–orbit shift and, unless the value is vertical, zero-point energy. A member may never have been made. Each ion has the lowest form that any start reached. Other isomers weren't searched for, and may lie lower. The check that follows covers only the members that are marked as within it. On 16 measured thresholds of dissociative ionisation (of halomethanes, three hydrides and three carbonyls), ωB97M-V is off by a mean of 0.25 eV (2.1%), which passes the limit of 3% that was set beforehand, as do its trends."], "members": [{"member": "e⁻ + Si(CF3) → Si⁺ + CF3 + 2 e⁻", "ωB97M-V": 10.83, "PBE0-D3(BJ)": 10.91, "r²SCAN-D4": 10.95, "B2GP-PLYP-D3(BJ)": 10.75, "CCSD(T)": 10.94}, {"member": "e⁻ + SiMe(CF3) → SiMe⁺ + CF3 + 2 e⁻", "ωB97M-V": 10.05, "PBE0-D3(BJ)": 10.04, "r²SCAN-D4": 10.05, "B2GP-PLYP-D3(BJ)": 10.0, "CCSD(T)": 10.17}, {"member": "e⁻ + SiMe2(CF3) → SiMe2⁺ + CF3 + 2 e⁻", "ωB97M-V": 10.38, "PBE0-D3(BJ)": 10.31, "r²SCAN-D4": 10.29, "B2GP-PLYP-D3(BJ)": 10.33, "CCSD(T)": 10.53}, {"member": "e⁻ + SiMe3(CF3) → SiMe3⁺ + CF3 + 2 e⁻", "ωB97M-V": 10.2, "PBE0-D3(BJ)": 10.0, "r²SCAN-D4": 9.99, "B2GP-PLYP-D3(BJ)": 10.1, "CCSD(T)": 10.31}], "agreement": {"margin": 0.05, "all methods": {"on_each_member's_sign": {"agree": 4, "disagree": 0}, "on_each_pair's_order": {"agree": 5, "disagree": 1}}, "PBE0-D3(BJ) against ωB97M-V": {"on_each_member's_sign": {"agree": 4, "disagree": 0}, "on_each_pair's_order": {"agree": 5, "disagree": 0, "too_close_to_tell": 1}, "mean_difference": -0.05, "mean_absolute_difference_as_percent_of_the_mean_size": 0.9, "mean_absolute_difference_in_changes_between_members_as_percent_of_their_mean_size": 35.7}, "r²SCAN-D4 against ωB97M-V": {"on_each_member's_sign": {"agree": 4, "disagree": 0}, "on_each_pair's_order": {"agree": 5, "disagree": 1}, "mean_difference": -0.045, "mean_absolute_difference_as_percent_of_the_mean_size": 1.0, "mean_absolute_difference_in_changes_between_members_as_percent_of_their_mean_size": 42.9}, "B2GP-PLYP-D3(BJ) against ωB97M-V": {"on_each_member's_sign": {"agree": 4, "disagree": 0}, "on_each_pair's_order": {"agree": 6, "disagree": 0}, "mean_difference": -0.07, "mean_absolute_difference_as_percent_of_the_mean_size": 0.7, "mean_absolute_difference_in_changes_between_members_as_percent_of_their_mean_size": 7.1}, "CCSD(T) against ωB97M-V": {"on_each_member's_sign": {"agree": 4, "disagree": 0}, "on_each_pair's_order": {"agree": 6, "disagree": 0}, "mean_difference": 0.122, "mean_absolute_difference_as_percent_of_the_mean_size": 1.2, "mean_absolute_difference_in_changes_between_members_as_percent_of_their_mean_size": 5.2}}}, {"quantity": "the threshold at 0 K of dissociative attachment, with the electron on what remains, in eV", "methods_and_checks": ["A threshold is the least energy that an electron has to bring for the parts at rest, with no barrier or resonance calculated, and a negative one means that the step gives out energy. Single points in PySCF, in a triple-zeta basis with diffuse functions (quadruple zeta for CCSD(T)), on ωB97X-D3(BJ) structures, with a shared spin–orbit shift and, unless the value is vertical, zero-point energy. A member may never have been made. Each ion has the lowest form that any start reached. Other isomers weren't searched for, and may lie lower. Thresholds of attachment aren't checked against measurements."], "members": [{"member": "e⁻ + Si(CF3) → Si⁻ + CF3", "ωB97M-V": 1.65, "PBE0-D3(BJ)": 1.28, "r²SCAN-D4": 1.13, "B2GP-PLYP-D3(BJ)": 1.5, "CCSD(T)": 1.42}, {"member": "e⁻ + SiMe(CF3) → SiMe⁻ + CF3", "ωB97M-V": 2.56, "PBE0-D3(BJ)": 2.04, "r²SCAN-D4": 1.88, "B2GP-PLYP-D3(BJ)": 2.3, "CCSD(T)": 2.32}, {"member": "e⁻ + SiMe2(CF3) → SiMe2⁻ + CF3", "ωB97M-V": 2.32, "PBE0-D3(BJ)": 2.19, "r²SCAN-D4": 2.16, "B2GP-PLYP-D3(BJ)": 2.28, "CCSD(T)": 2.24}, {"member": "e⁻ + SiMe3(CF3) → SiMe3⁻ + CF3", "ωB97M-V": 3.23, "PBE0-D3(BJ)": 3.05, "r²SCAN-D4": 3.01, "B2GP-PLYP-D3(BJ)": 3.16, "CCSD(T)": 3.14}], "agreement": {"margin": 0.05, "all methods": {"on_each_member's_sign": {"agree": 4, "disagree": 0}, "on_each_pair's_order": {"agree": 5, "disagree": 1}}, "PBE0-D3(BJ) against ωB97M-V": {"on_each_member's_sign": {"agree": 4, "disagree": 0}, "on_each_pair's_order": {"agree": 5, "disagree": 1}, "mean_difference": -0.3, "mean_absolute_difference_as_percent_of_the_mean_size": 12.3, "mean_absolute_difference_in_changes_between_members_as_percent_of_their_mean_size": 27.3}, "r²SCAN-D4 against ωB97M-V": {"on_each_member's_sign": {"agree": 4, "disagree": 0}, "on_each_pair's_order": {"agree": 5, "disagree": 1}, "mean_difference": -0.395, "mean_absolute_difference_as_percent_of_the_mean_size": 16.2, "mean_absolute_difference_in_changes_between_members_as_percent_of_their_mean_size": 37.3}, "B2GP-PLYP-D3(BJ) against ωB97M-V": {"on_each_member's_sign": {"agree": 4, "disagree": 0}, "on_each_pair's_order": {"agree": 5, "disagree": 0, "too_close_to_tell": 1}, "mean_difference": -0.13, "mean_absolute_difference_as_percent_of_the_mean_size": 5.3, "mean_absolute_difference_in_changes_between_members_as_percent_of_their_mean_size": 14.9}, "CCSD(T) against ωB97M-V": {"on_each_member's_sign": {"agree": 4, "disagree": 0}, "on_each_pair's_order": {"agree": 6, "disagree": 0}, "mean_difference": -0.16, "mean_absolute_difference_as_percent_of_the_mean_size": 6.6, "mean_absolute_difference_in_changes_between_members_as_percent_of_their_mean_size": 12.4}}}]}